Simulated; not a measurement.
{"formula": "CsAuF3", "space_group": "C2/m", "property": "orbital make-up of the electronic states", "method": {"name": "r²SCAN, with Löwdin's projections of the states", "program": "our DFT code", "known_error": "In our tests on 61 crystals, our DFT code and VASP agreed within 0.05 eV on a centre and 1 point on a share nine times in ten, but another choice of orbitals often changes a share by 10 to 60% of itself, and typically moves a centre by 0.1 eV, or by 0.3 for an early metal's d and 0.7 for a metal's p."}, "notes": ["Our DFT code projects the states on free atoms' orbitals, made orthogonal by Löwdin's method, and our own script averages over energy, so counts and shares are approximate.", "A shell's centre is the mean energy of the middle 80% of its filled states, over all its element's atoms, and its marks are the means around their 10% and 90% points. Its count includes its share of the bonds, so a formally empty shell has one too.", "What a shell has below the lowest energy that is counted, as in the 2s bands of N, O and F, is left out, so its count can be short.", "Energies are from the valence-band top, and states are counted down to −12 eV, or −17 for Cs 5p. A shell may have gaps between its marks, so its centre is a mean and needn't be a level. Weight in a distant band can pull a mark far out, and the centre too.", "The shares of the highest filled and the lowest empty state are means over any states that are degenerate with them. Those within 0.3 eV can differ, since a flatter band nearby can outweigh that state.", "The rest of the states lies in shells that aren't named, such as most elements' outer s, or in no orbital, as between the atoms. Most metals' empty p shells aren't projected on, so their neighbours' counts and shares take in part of that weight.", "The empty d shell of Cs isn't projected on, so the other atoms' shares take in part of that weight.", "These states are calculated without spin–orbit coupling, which would split Au 5d and Cs 5p.", "The remaining notes are on the crystal's structure and ground state.", "In our tests on compounds of Rh, Ir, Pd, Pt or Au with oxygen or a halogen, the gap in r²SCAN was typically 30 to 50% narrower than HSE06's, which may itself be too wide.", "With spin–orbit coupling a gap in r²SCAN is usually too narrow, so it needn't be nearer the real one than the gap without."], "structure": {"cell": {"a": 11.43, "b": 6.388, "c": 7.028, "beta": 125.58}, "sites": [["Cs", "4i", 0.253, 0, 0.7624], ["Au", "2a", 0, 0, 0], ["Au", "2d", 0, 0.5, 0.5], ["F", "4i", 0.2105, 0, 0.146], ["F", "8j", 0.0204, 0.2841, 0.3236]], "relaxed_in": "r²SCAN", "starting_structure": "a calculated one from the Open Quantum Materials Database"}, "values": {"filled_shells": {"Cs 5p": {"electrons_per_atom": 6.0, "centre_eV": -6.87, "lower_mark_eV": -7.1, "upper_mark_eV": -5.9}, "Au 5d": {"electrons_per_atom": 9.1, "centre_eV": -2.51, "lower_mark_eV": -6.3, "upper_mark_eV": -0.5}, "F 2p": {"electrons_per_atom": 5.6, "centre_eV": -3.99, "lower_mark_eV": -6.4, "upper_mark_eV": -1.9}}, "shares_within_0.3_eV_of_the_valence_band_top_percent": {"Au 5d": 52, "F 2p": 15, "the rest": 34}, "shares_within_0.3_eV_of_the_conduction_band_bottom_percent": {"Au 5d": 51, "F 2p": 44, "the rest": 4}, "shares_of_the_highest_filled_state_percent": {"Au 5d": 49, "F 2p": 17, "the rest": 34}, "shares_of_the_lowest_empty_state_percent": {"Au 5d": 51, "F 2p": 44, "the rest": 5}}, "ground_state": {"method": "r²SCAN", "program": "our DFT code", "energy_above_hull_meV_per_atom": 39, "magnetic_order": "none"}, "notes_on_the_results": {"notes": ["The highest energy at which Cs 5p holds most of the states is −6.62 eV, and the next band begins 0.30 eV above that."]}, "run_times": {"this_property": ["Our DFT code, r²SCAN single point with density of states (10 atoms, 5×5×5 k-mesh, 11×11×11 k-mesh for the density of states): 32 s on 16 vCPUs (Intel Xeon)."]}}